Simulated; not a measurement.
{"formula": "CuSb6O8(SO4)2", "space_group": "P-1", "property": "Mössbauer parameters", "of": {"nucleus": "121Sb"}, "method": {"name": "r²SCAN+rVV10", "program": "dft", "known_error": "In our tests its isomer shifts missed 16 measured ones by 0.5 mm/s on average, and its quadrupole couplings missed 83 measured ones of various elements, three of them Sb's, by 10% in the median."}, "notes": ["The parameters are for atoms at rest. Velocities are for the γ ray of 37.13 keV. The coupling is eQVzz, for the ground level's tabulated quadrupole moment Q of −543 mb (Stone, IAEA, INDC(NDS)-0833, 2021). A site's number counts its element's sites in the structure's order.", "The hyperfine field rests on the calculated magnetic order, leaves out its orbital and dipolar parts, and isn't given as a value. At Sb in Pd₂MnSb it was 15% too large (Phys. Rev. C 13, OSTI 7362589).", "The isomer shift is against InSb, from the density at the nucleus by a straight line that is fitted to the measured shifts of 16 sites. In our tests that line put InSb itself at +0.47 mm/s, and not at zero. How well it ranks similar crystals hasn't been tested.", "Spin–orbit coupling is left out, which can move the gradients at and beside Sb. In our tests it moved some heavy elements' by next to nothing, and Bi's in Bi₂Se₃ by over half.", "The gradients are those of the magnetic state, whose order, uneven filling of the orbitals or slight distortion can give a site a gradient or an asymmetry that the structure's symmetry forbids.", "The remaining notes are on the crystal's structure and ground state.", "r²SCAN binds monovalent Cu in oxides too weakly against divalent Cu and the metal, by about 0.1 eV for each Cu atom in our test against measurement. So it makes Cu₂O unstable against CuO and Cu, though the real one is stable.", "Without a U, the gap in r²SCAN+rVV10 of a compound with moments on an open d shell can be several times too narrow.", "r²SCAN+rVV10 can choose the wrong magnetic order, or give one to a crystal that really has none."], "values": {"sites": {"Sb1": {"isomer_shift_mm_per_s": -6.0, "quadrupole_coupling_mm_per_s": 15.27, "Vzz_1e21_V_per_m2": -34.8, "asymmetry": 0.19, "Vzz_axis": "at 47° to its shortest bond (to O)", "contact_hyperfine_field_T": null}, "Sb2": {"isomer_shift_mm_per_s": -5.44, "quadrupole_coupling_mm_per_s": 16.4, "Vzz_1e21_V_per_m2": -37.4, "asymmetry": 0.36, "Vzz_axis": "at 47° to its shortest bond (to O)", "contact_hyperfine_field_T": null}, "Sb3": {"isomer_shift_mm_per_s": -4.86, "quadrupole_coupling_mm_per_s": 16.11, "Vzz_1e21_V_per_m2": -36.7, "asymmetry": 0.22, "Vzz_axis": "at 44° to its shortest bond (to O)", "contact_hyperfine_field_T": null}}, "mean_isomer_shift_mm_per_s": -5.43}, "structure": {"cell": {"a": 5.514, "b": 7.654, "c": 9.263, "alpha": 96.38, "beta": 93.7, "gamma": 109.89}, "sites": [["Cu", "1a", 0, 0, 0], ["Sb", "2i", 0.2963, 0.9822, 0.7195], ["Sb", "2i", 0.3423, 0.3561, 0.303], ["Sb", "2i", 0.3432, 0.6635, 0.9829], ["O", "2i", 0.0361, 0.1601, 0.1835], ["O", "2i", 0.058, 0.5187, 0.2715], ["O", "2i", 0.1056, 0.2602, 0.5981], ["O", "2i", 0.2482, 0.85, 0.2533], ["O", "2i", 0.3232, 0.7343, 0.4791], ["O", "2i", 0.3313, 0.129, 0.9227], ["O", "2i", 0.4422, 0.7985, 0.7961], ["O", "2i", 0.4639, 0.48, 0.1278], ["S", "2i", 0.1284, 0.7121, 0.3559]], "relaxed_in": "r²SCAN+rVV10", "starting_structure": "a measured one from the Crystallography Open Database"}, "ground_state": {"method": "r²SCAN+rVV10", "program": "dft", "energy_above_hull_meV_per_atom": 9, "magnetic_order": "antiferromagnetic"}, "notes_on_the_results": {"notes": ["At Sb1 the calculation gives a contact hyperfine field of size 1.4 T.", "At Sb2 the calculation gives a contact hyperfine field of size 1.2 T.", "At Sb3 the calculation gives a contact hyperfine field of size 2.3 T.", "By Löwdin's projections, Sb1's valence shell holds 1.77 s and 1.76 p electrons, of which the p orbital along the axis of Vzz holds 0.77 electrons, and the two across it 0.49 each on average; Sb2's valence shell holds 1.75 s and 1.76 p electrons, of which the p orbital along the axis of Vzz holds 0.79 electrons, and the two across it 0.49 each on average; Sb3's valence shell holds 1.72 s and 1.84 p electrons, of which the p orbital along the axis of Vzz holds 0.82 electrons, and the two across it 0.51 each on average. These counts move charge from anions to cations, so they compare only between sites with like neighbours, and to about 0.03 electron. In our tests such counts followed large changes of a gradient, but not always those of about 10%. In a few test crystals an s electron was worth about −19 mm/s of shift, and a p electron +1."]}, "run_times": {"this_property": ["r²SCAN+rVV10 single point with electric field gradients (50 atoms, 56 k-points, spin-polarised): 2.5 min on 16 vCPUs (AMD EPYC).", "r²SCAN+rVV10 single point (50 atoms, 56 k-points, spin-polarised): 2.6 min on 16 vCPUs (AMD EPYC).", "Together these used 81 vCPU-minutes."]}}